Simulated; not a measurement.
{"step": "Ru(CO)4* → Ru(CO)3* + CO*", "covered_by": "CH3*, 6 in the cell, or 5.6 a nm²", "face": "RuAl(100)", "about": "Part of a network of reactions for the thermal atomic layer deposition of RuAl on itself. The slab was cut from the crystal at rev-vdW-DF2's lattice (a = 2.993 Å), and is 8.8 Å thick, with its lowest 57% of atoms held and Al outermost. In rev-vdW-DF2 it had the lowest surface energy of 8 endings of 5 low-index faces that aren't polar, each in its smallest cell, at chemical potentials midway between those of the film's equilibria with its two neighbouring solids. In rev-vdW-DF2's tests of this slab with Cl, CO and an adatom, a finer k-mesh than the energies' moved an energy of adsorption by up to 0.02 eV (0.9%), a wider cell (where the site was the same) by 0.02 eV (0.9%), and more held layers by 0.02 eV (1.2%), where the percentages are of those energies' mean size.", "method": "Plane-wave PAW DFT in our DFT code. rev-vdW-DF2 made the structures and vibrations, from starts that learned potentials proposed, and r²SCAN+rVV10, optB88-vdW and RPBE are single points on those structures. optB88-vdW is close kin to rev-vdW-DF2, so their agreement shows little. RPBE has no dispersion, so it binds large fragments too weakly, to the slab and to each other. A star marks what is adsorbed. Energies are electronic, with no zero-point energy unless they say so. PET-MAD ran with D3 dispersion. The slab is Al48Ru36, with its lowest 48 atoms held, in a cell of 1.07 nm² by 25 Å, with a dipole correction. Its k-mesh is 2×2 shifted for structures and 3×3 for energies, which are extrapolated from a Gaussian smearing of 0.2 eV. Each energy had a search for lower electronic states. rev-vdW-DF2's also tested for a magnet, and the other methods have spin only where it found one. In a bond or a structure the slab's atoms are marked (s) and the layer's (l), and z is from the slab's highest atom under the layer alone. Atoms count as bonded within 1.22 times the sum of their covalent radii plus 0.1 Å, and hollows of different stacking aren't told apart. Wavenumbers are with the slab held still, so by the reduced mass the stretch of a bond to one of its atoms is too low, by up to about half where that atom is much the lighter. The layer is held still too, so the stretch of a heavy atom's bond to one of its light atoms can be several times too low. The layer's copies are spectators, and whatever the equation names is added to them. Every structure has that same count, which stay whole on the slab but are arranged anew, and its energy is taken against the layer alone, as its own search arranged it, which needn't be the lowest way. What is added can squeeze the spectators into the rest of a small cell, which can cost more than on a wide face at this coverage. Only a metal atom that is added, bare or in a complex, may bond to spectators, and not if one of its ligands is their like. Any other bond to one counts as another species, and so as another step. Whether such a layer would form, or last at a process's temperature, isn't tested here. Each reactant and product is at its lowest found, in a cell of its own with the whole layer. But Ru(CO)4* was sought by landing the free molecule, so a lower form may lie behind a barrier. A path may pass through such a form, and the values still count from the given one.", "the_layer_alone_in_rev-vdW-DF2": {"copies_by_their_bonds": {"C to 1 Al": 6}}, "search": "The learned potential PET-MAD began 18 scans and 40 guesses with the bonds half made, tried tops in 64 further arrangements of the spectators, and refined the lowest. DFT tried 3 of its lowest paths, and a lower one may exist. Moves between sites, of the spectators too, are taken to be faster than the step.", "known_errors": ["Against 15 barriers of small molecules on Ru, Rh, Ir and NiAl, derived from measurements (three are those of functionals that match molecular beams, one of them RPBE), the mean absolute error was 0.41 eV (46% of the mean size) in rev-vdW-DF2, 0.50 (55%) in r²SCAN+rVV10, 0.35 (39%) in optB88-vdW and 0.16 (18%) in RPBE. On average rev-vdW-DF2 put the 7 from the gas 0.56 eV (77%) too low, the 5 splittings on the surface 0.29 eV (31%) too low and the 3 recombinations 0.28 eV (22%) too high. In rev-vdW-DF2, 29 differences between them of over 0.2 eV (0.87 on average) were 58% off, and 86% had the right sign. So rev-vdW-DF2 missed our pass mark (0.2 eV and 25%, with differences under 50% off and 85% right in sign). RPBE met it. Trends between faces are barely tested. No measured case had a halogen, a precursor or a large ligand, or was on Mo or a silicide.", "In all 26 whole reactions that were checked against tabulated enthalpies (of metal halides, carbonyls and RuO₄), all four methods put the way from the gaseous precursor to the film too far uphill, by a mean 1.6 to 1.9 eV a molecule (47% to 57% of the mean size). Their spread doesn't show this error, and how it's shared among the steps is unknown.", "That check is of clean faces. Among spectators only two values were checked, water's binding among O on Ru and CO's barrier to burning among O on Rh (with 0.44 of a layer, against the measured 0.5), and the mean absolute error was 0.18 eV (20% of the mean size) in rev-vdW-DF2, 0.33 (37%) in r²SCAN+rVV10, 0.18 (21%) in optB88-vdW and 0.27 (30%) in RPBE. These are too few for a pass.", "A lower arrangement may exist. A fragment that is no step's reactant has seldom had such a start.", "Of 161 random states and tops on covered faces, a search twice as long from another seed found one lower by over 0.1 eV for 29 (18%), by 1.12 eV at most, and only a higher one for 25. It found one for 1 of the 2 that had none.", "In 14 random cases with no spin in the narrower cells, VASP's r²SCAN+rVV10 gave the saddles' heights over their two ends within 0.008 eV of this program's on average (1.0% of their mean size), and 0.04 eV at worst."], "outcome": "The top is a saddle that was converged on DFT's forces, with a negative curvature along its mode. DFT relaxations from its two sides gave the structures before and after it. Those could stop at 0.05 eV/Å, so either may be a shelf and no true minimum.", "top_above_the_reactants_eV": {"covered": {"rev-vdW-DF2": 0.11, "r²SCAN+rVV10": 0.1, "optB88-vdW": 0.13, "RPBE": 0.09, "range": "0.04 eV, 37% of their mean size (0.03 eV without RPBE)"}, "clean": {"rev-vdW-DF2": 0.03, "r²SCAN+rVV10": 0.0, "optB88-vdW": 0.03, "RPBE": 0.03}}, "top_above_the_free_molecule_eV": {"covered": {"rev-vdW-DF2": -1.67, "r²SCAN+rVV10": -2.04, "optB88-vdW": -1.59, "RPBE": 0.66, "range": "2.70 eV, 181% of their mean size (0.45 eV without RPBE)", "signs": "differ, but only by RPBE's"}, "clean": {"rev-vdW-DF2": -3.05, "r²SCAN+rVV10": -3.14, "optB88-vdW": -3.07, "RPBE": -1.94}}, "rise_of_the_top_from_the_clean_face_eV": {"rev-vdW-DF2": 1.38, "r²SCAN+rVV10": 1.11, "optB88-vdW": 1.48, "RPBE": 2.6, "range": "1.49 eV, 91% of their mean size (0.37 eV without RPBE)", "signs": "agree"}, "entrance": "PET-MAD pressed the molecule through the layer onto the slab and lifted it off in several ways, and DFT relaxed only the highest point of the lowest one or two, with the height of its centre held and springs that keep its bonds from stretching far, which can raise it. A point whose layer then moved by over 0.8 Å is passed over, so the easiest way in may be lower. It lay 4.5 Å from the slab, and at -0.26 eV against the free molecule in rev-vdW-DF2. So no clear barrier over the gas was seen, but the potential may hide one further in. The layer moved by up to 0.3 Å in that relaxation, so a point further in may lie higher.", "rates": {"about": "By transition-state theory, at kT/h over the highest in free energy of the top and the two sides, with no tunnelling, diffusion or count of equivalent paths. Where two fragments meet, a constant is per site, and is to be multiplied by both coverages. The adsorbate's atoms vibrate harmonically on a rigid slab, with imaginary modes and those under 50 cm⁻¹ raised to that, which understates the entropy of what is loosely bound. They leave out the layer's own vibrations and the entropy of its arrangements. The products apart have no energy here, so no rise to them is counted.", "°C": [200, 300, 400], "forward": {"rev-vdW-DF2_zero_point_change_to_the_top_eV": -0.02, "rev-vdW-DF2_prefactor_over_the_top_at_300_°C_per_s": "3.8e+12", "log10_rate_constant_per_s": {"rev-vdW-DF2": [11.7, 11.9, 12.0], "r²SCAN+rVV10": [11.8, 11.9, 12.1], "optB88-vdW": [11.4, 11.7, 11.8], "RPBE": [11.8, 12.0, 12.1], "range": [0.4, 0.3, 0.3], "range_without_RPBE": [0.4, 0.2, 0.3]}}, "from_the_gas": {"about": "Of an ideal gas that is trapped at every collision, and then either leaves or takes this step, on 15 sites a nm². It assumes a free way to where the path begins, which may be a ready hole in the layer, so the real chance may be orders of magnitude lower.", "collisions_per_site_and_s_at_10_Pa": [5500.0, 5000.0, 4600.0], "log10_chance_per_collision_if_the_way_in_is_free": {"rev-vdW-DF2": [0.0, 0.0, 0.0], "r²SCAN+rVV10": [0.0, 0.0, 0.0], "optB88-vdW": [0.0, 0.0, 0.0], "RPBE": [-14.6, -13.2, -12.2], "range": [14.6, 13.2, 12.2], "range_without_RPBE": [0.0, 0.0, 0.0]}}}, "in_rev-vdW-DF2": {"apart": {"Ru(CO)4*": "Ru to 4 Al and 1 Ru; C to 3 Al and 1 Ru; O to 1 Al"}, "along_the_path": {"before": {"eV_against_the_top_on_the_structures_mesh": -0.13, "parting_Ru1–C4_Å": 2.26, "bonded": "Ru to 4 Al and 1 Ru; C to 3 Al and 1 Ru; O to 1 Al"}, "top": {"eV_against_the_top_on_the_structures_mesh": 0.0, "parting_Ru1–C4_Å": 2.78, "bonded": "Ru to 4 Al and 1 Ru; C to 2 Al and 1 Ru; O to 1 Al"}, "after": {"eV_against_the_top_on_the_structures_mesh": -0.18, "parting_Ru1–C4_Å": 3.42, "bonded": "Ru to 4 Al and 1 Ru; C to 1 Al; C to 3 Al and 1 Ru; O to 1 Al"}}, "at_the_top": {"bonds_to_the_slab_Å": {"Ru1–Al(s)": [2.6, 2.64, 2.8, 2.85], "Ru1–Ru(s)": [3.07], "C4–Ru(s)": [1.93], "C4–Al(s)": [2.2, 2.26], "O5–Al(s)": [1.96]}, "own_bonds_Å": {"Ru1–C2": 1.91, "C2–O3": 1.16, "C4–O5": 1.27, "Ru1–C6": 1.92, "C6–O7": 1.15, "Ru1–C8": 1.91, "C8–O9": 1.16}, "bader_charge_e": -2.3, "bader_charges_e": {"Ru1": -0.38, "C2": 0.85, "O3": -1.1, "C4": 0.03, "O5": -1.24, "C6": 0.9, "O7": -1.09, "C8": 0.81, "O9": -1.1}, "work_function_eV": {"the_layer_alone": 4.9, "with_it": 5.39}, "wavenumbers_cm-1": "70i 64 85 96 101 107 119 127 150 225 242 323 337 357 375 387 448 458 482 486 489 508 550 1329 1952 1963 2002", "to_the_nearest_spectators_Å": ["O9–H(l) 2.45", "O7–H(l) 2.53", "O3–H(l) 2.54"], "structure_Å": "Ru1 0.00 0.00 1.45; C2 -1.65 0.27 2.36; O3 -2.56 0.35 3.07; C4 -1.66 -2.03 0.51; O5 -2.58 -2.29 1.34; C6 0.60 -1.26 2.76; O7 0.85 -1.83 3.73; C8 0.96 1.39 2.33; O9 1.42 2.12 3.11; Ru(s) 0.22 0.13 -1.61; Al(s) -0.17 2.21 -0.26; Al(s) 2.25 0.54 -0.23; Al(s) -1.92 0.00 -0.31; Al(s) 0.80 -1.92 -0.18; Ru(s) -1.42 -2.32 -1.38; Al(s) -3.63 -2.84 -0.22; H(l) 0.91 4.45 2.56; H(l) 1.81 -3.60 2.18; H(l) -3.18 2.67 2.23"}}, "notes": ["In RPBE the reactant lies above the free molecule at this structure, so barriers and rates from that state mean little there."], "doubts": ["Some of these results are doubtful; see the notes after them."], "notes_on_the_results": {"doubts": ["On PET-MAD 12 of 112 starts of Ru(CO)4* on the clean face broke up, so it may split as it lands. Its state is only the lowest that stayed whole."]}, "run_times": ["a search for a fragment's layers with the learned potential PET-MAD (140 atoms): 3,608 s on 16 vCPUs (AMD EPYC).", "anneals by molecular dynamics, and relaxations with a learned potential, and not DFT (108 atoms): 121 s on one shared H100.", "relaxations with a learned potential, and not DFT (108 atoms): 1 s on one shared H100.", "rev-vdW-DF2 relaxation of a slab in our DFT code, 5 runs (108 atoms): 53 to 264 s each on 16 vCPUs (AMD EPYC, Intel Xeon).", "rev-vdW-DF2 single point on a slab in our DFT code, with a search for lower electronic states, 3 runs (108 to 117 atoms): 84 to 266 s each on 16 vCPUs (AMD EPYC, Intel Xeon).", "a search for a fragment's poses with the learned potential PET-MAD (93 atoms): 1,359 s on 16 vCPUs (AMD EPYC).", "a search for a step's saddles with the learned potential PET-MAD, 2 runs (93 to 117 atoms): 1,001 to 1,143 s each on 16 vCPUs (AMD EPYC, Intel Xeon).", "a search for a fragment's poses among spectators with the learned potential PET-MAD (117 atoms): 1,270 s on 16 vCPUs (AMD EPYC).", "rev-vdW-DF2 search for a saddle and its ends in our DFT code, with the learned potential PET-MAD choosing the steps (117 atoms): 801 s on 16 vCPUs (AMD EPYC).", "r²SCAN+rVV10 single point on a slab in our DFT code, with a search for lower electronic states, 2 runs (108 to 117 atoms): 163 to 289 s each on 16 vCPUs (AMD EPYC, Intel Xeon).", "optB88-vdW single point on a slab in our DFT code, with a search for lower electronic states, 2 runs (108 to 117 atoms): 47 to 65 s each on 16 vCPUs (AMD EPYC, Intel Xeon).", "RPBE single point on a slab in our DFT code, with a search for lower electronic states, 2 runs (108 to 117 atoms): 37 to 54 s each on 16 vCPUs (AMD EPYC, Intel Xeon).", "rev-vdW-DF2 force constants of an adsorbate by finite differences in our DFT code, 2 runs (117 atoms): 295 to 798 s each on 16 vCPUs (AMD EPYC, Intel Xeon)."]}